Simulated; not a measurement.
{"material": "amorphous SiO₂/largely crystalline HfO₂ with an oxide layer of 75% Ta and 25% Gd", "family": "dipole layers between amorphous silica and largely crystalline hafnia", "design": {"dopant": "Gd", "codopant": "Ta", "share": 75}, "added_cations_1e14_per_cm2": {"Gd": 1.81, "Ta": 5.44}, "method": "Learned potentials made this structure. NEP89 quenched the two films, and PET-MAD relaxed them, and then, with every mass set to 25 u, melted the middle of the stack at 5000 K, held it at 3200 K for 4.5 ps, cooled it to 1400 K in 9 ps and then to 100 K, and relaxed it. r²SCAN in VASP at 420 eV (PAW, Γ point, dipole correction) then relaxed it for up to 12 steps, towards 0.12 eV/Å. Atoms tagged 0 stayed where the potentials put them, and those tagged 2 moved as one body. A threshold shift is the vacuum step of a blank, which is the same stack with a layer of HfO₂, less this stack's. The learned potential is poor for open 4f shells, so it melted Y in place of Gd, and only the DFT relaxation tells the two apart. There Gd is trivalent, with its 4f electrons held in the core, so their levels are left out of the gap. Our DFT code has no PAW file of Eu, Gd or Yb with 4f in the core, so VASP calculated these cells. The undoped ones are our DFT code's.", "check_against_measurements": "This method missed its check: for six elements, differences between mean shifts were 0.32 V off, where 0.25 was allowed and predicting no change gives 0.44. That supports a large change's direction, and not its size. The other quantities are unchecked. Measured with Gd alone, in other stacks: about −0.35 V from a cap of unknown dose, though +0.11 V without the gate's silicon overlayer (Caraveo-Frescas et al., Applied Physics Letters, 2012).", "limits": "There is no silicon channel, gate metal or fixed charge, and the layer was put at the interface by hand. The potentials have no explicit long-range electrostatics. PET-MAD's energies favour large dipoles more than r²SCAN's do, so it probably exaggerates differences between layers. The slab's free faces can set its gap. The melt's height is fixed by an assumed volume for each oxide, which the added thickness mostly repeats.", "note": "This is one small glass. Its step scatters from glass to glass by 0.6 to 1.2 V, depending on the layer, so only the mean of many is a prediction. A state's shares are of its weight inside VASP's PAW spheres, and another division would give other shares.", "zero_of_the_shifts": "The blank only adds HfO₂ to HfO₂, which should shift nothing, yet its vacuum step lies 0.26 ± 0.05 V from that of the stack with no layer, for an unknown cause. So the zero of these shifts is unsure by about that much, and those from the blank were mostly more negative than the measured ones. This layer's mean shift is negative from the blank and positive from the stack with no layer, so the calculation doesn't show which way it moves a threshold.", "threshold_shift_of_all_cells_V": {"mean": -0.2, "standard_error": 0.069, "cells": 125, "mean_from_the_stack_with_no_layer": 0.067}, "r2SCAN": {"vacuum_step_hafnia_less_silica_eV": -0.594, "slab_gap_eV": 3.961, "highest_filled_state_shares": {"O": 0.95, "Si": 0.0, "Hf": 0.05, "Ta": 0.0, "Gd": 0.0}, "lowest_empty_state_shares": {"O": 0.14, "Si": 0.0, "Hf": 0.08, "Ta": 0.75, "Gd": 0.02}, "threshold_shift_V": -1.228, "largest_force_left_eV_per_angstrom": 0.119, "dopants": {"Gd": {"effective_coordination_number": 5.01, "oxygen_bond_angstrom": 2.3, "share_of_its_oxygens_on_Si": 0.5, "share_of_its_oxygens_on_Hf": 0.2}, "Ta": {"effective_coordination_number": 4.98, "oxygen_bond_angstrom": 1.948, "share_of_its_oxygens_on_Si": 0.15, "share_of_its_oxygens_on_Hf": 0.59}}, "Si_O_Si_bridges": 43, "oxygens_on_one_Si": 10, "O_O_bonds": 0}, "structure_from_the_learned_potentials": {"cell_angstrom": [10.5, 10.5, 30.0], "elements": "O O Si O O O O O O Si Si Si Si O O Si O Si O O O Si Si O O Si O O Si O O O O Si O Si Si O O Si O O O O O O O O Si O O O Si O O O O Si Si Si Si O Si Si O O O O O Si O O Hf O O Hf O Hf Hf O O O Hf Hf O O Hf O Hf O Hf O O O Hf O Hf O O O O O Hf O O O O O O O O O O O O O O O O Hf O O Hf Hf O O O Hf O O Hf Hf O O O Hf O O Hf Hf O Hf Hf Hf O O O O O O O O O O O O Ta O Ta O Gd Ta O Ta O Ta Ta O Gd O", "tags": "11001001010010001110111011101010100111100110100101100101011000010011101021212121212121112222221211111221222211121111211111121122221122221221212211111111111111111111111111", "positions_angstrom": [[1.421, 7.411, 11.86], [4.597, 8.538, 10.079], [0.344, 5.976, 6.377], [9.718, 9.804, 5.565], [4.156, 3.302, 10.751], [4.152, 6.838, 8.064], [7.251, 0.693, 5.45], [6.823, 2.811, 10.301], [0.529, 8.757, 7.684], [7.275, 8.622, 13.351], [0.458, 9.596, 9.056], [3.5, 6.407, 6.637], [2.472, 6.176, 12.076], [6.832, 5.11, 6.927], [0.654, 3.058, 8.108], [5.507, 4.121, 6.795], [7.189, 9.95, 9.935], [8.229, 8.951, 10.71], [8.033, 5.818, 9.184], [6.113, 8.684, 8.069], [1.683, 2.384, 10.414], [5.509, 3.736, 9.932], [7.49, 5.783, 10.66], [4.323, 5.068, 6.18], [1.137, 9.937, 12.856], [1.75, 8.992, 11.68], [1.159, 7.229, 19.697], [5.189, 3.599, 8.303], [0.448, 2.13, 9.4], [5.562, 2.706, 5.923], [9.715, 6.564, 16.659], [8.28, 10.356, 7.653], [8.484, 2.09, 12.391], [6.818, 10.139, 8.336], [4.544, 0.043, 5.533], [2.604, 3.425, 11.253], [4.878, 1.687, 15.148], [5.911, 8.298, 12.483], [9.663, 9.115, 9.971], [5.759, 1.071, 6.086], [3.595, 9.379, 7.684], [3.977, 6.673, 11.782], [8.333, 4.615, 11.432], [9.48, 6.137, 7.306], [6.15, 2.648, 14.692], [8.721, 3.647, 7.657], [3.735, 7.748, 5.675], [1.668, 9.348, 10.122], [0.486, 8.895, 6.05], [9.523, 2.473, 10.098], [7.773, 7.373, 10.995], [1.92, 6.02, 6.854], [4.563, 8.34, 8.488], [8.306, 1.174, 15.392], [1.916, 9.595, 5.605], [5.946, 5.245, 10.489], [0.292, 7.362, 5.48], [4.578, 8.148, 11.63], [7.096, 2.062, 15.905], [8.717, 0.44, 6.181], [3.476, 9.358, 6.055], [0.119, 4.393, 5.898], [10.071, 3.192, 6.892], [8.283, 2.974, 11.087], [9.642, 1.796, 6.18], [0.574, 0.648, 8.68], [2.477, 5.69, 13.624], [3.358, 9.154, 12.164], [0.222, 2.5, 14.466], [8.234, 5.179, 7.794], [8.293, 9.467, 12.286], [5.866, 0.78, 7.683], [6.568, 5.892, 23.024], [10.024, 5.417, 20.881], [4.819, 7.006, 22.733], [4.784, 4.439, 20.37], [6.567, 4.519, 24.496], [2.928, 1.712, 19.343], [1.321, 3.228, 24.124], [6.601, 0.522, 20.88], [3.07, 4.52, 24.495], [6.394, 3.225, 20.373], [8.32, 8.479, 24.12], [1.307, 9.342, 20.354], [1.322, 9.734, 22.537], [2.911, 0.388, 20.908], [8.179, 4.403, 20.436], [0.903, 2.602, 20.019], [3.068, 5.892, 23.021], [3.069, 9.769, 24.496], [10.069, 0.646, 23.02], [10.069, 4.522, 24.497], [3.07, 2.078, 24.55], [6.57, 7.328, 24.549], [3.272, 7.038, 19.074], [1.321, 4.483, 22.54], [9.873, 6.716, 18.753], [2.626, 5.044, 18.59], [1.887, 10.291, 15.808], [1.768, 10.412, 18.662], [4.124, 5.441, 16.199], [8.318, 4.484, 22.541], [8.32, 3.228, 24.123], [5.076, 5.902, 18.966], [10.069, 2.08, 24.548], [3.068, 7.328, 24.546], [4.819, 1.757, 22.733], [10.069, 7.331, 24.548], [8.665, 2.642, 19.542], [8.599, 7.799, 19.915], [4.888, 8.325, 18.781], [8.318, 9.733, 22.536], [5.837, 0.955, 16.35], [10.085, 10.412, 20.803], [4.741, 0.746, 19.065], [3.147, 8.453, 20.562], [8.319, 7.008, 22.732], [9.734, 9.175, 15.679], [6.569, 5.708, 20.943], [6.565, 1.796, 18.952], [3.83, 8.101, 14.761], [4.559, 3.17, 18.414], [10.32, 2.737, 18.41], [6.569, 0.643, 23.023], [6.85, 9.525, 14.553], [3.183, 3.221, 20.639], [10.068, 9.772, 24.489], [1.32, 8.479, 24.12], [4.819, 9.73, 22.539], [1.321, 1.76, 22.733], [8.211, 9.734, 20.386], [1.434, 4.594, 20.339], [4.82, 4.481, 22.538], [6.57, 2.078, 24.549], [6.57, 9.77, 24.495], [4.82, 8.476, 24.122], [3.139, 5.77, 20.908], [8.319, 1.759, 22.732], [3.069, 0.643, 23.024], [2.846, 9.753, 14.229], [1.319, 7.008, 22.731], [4.8, 9.67, 20.369], [10.068, 5.894, 23.024], [4.82, 3.227, 24.122], [10.282, 8.769, 18.316], [8.252, 7.43, 13.936], [3.742, 2.641, 15.734], [0.064, 4.689, 18.576], [10.1, 1.031, 17.293], [7.356, 2.81, 17.288], [4.213, 0.633, 14.145], [1.962, 2.601, 17.702], [7.212, 7.802, 17.595], [2.5, 7.44, 17.19], [2.272, 3.188, 12.826], [1.761, 4.646, 15.859], [6.628, 7.142, 19.216], [6.459, 8.492, 20.639], [9.892, 7.135, 14.961], [10.288, 5.404, 14.054], [9.524, 0.829, 13.679], [0.523, 9.987, 17.097], [7.66, 0.1, 18.596], [1.124, 4.058, 14.192], [2.108, 4.982, 11.049], [3.315, 3.912, 17.133], [2.864, 6.698, 15.525], [1.201, 7.638, 14.804], [7.586, 9.637, 16.543], [8.006, 5.622, 18.864]]}, "structure_after_r2SCAN": {"cell_angstrom": [10.5, 10.5, 30.0], "elements": "O O Si O O O O O O Si Si Si Si O O Si O Si O O O Si Si O O Si O O Si O O O O Si O Si Si O O Si O O O O O O O O Si O O O Si O O O O Si Si Si Si O Si Si O O O O O Si O O Hf O O Hf O Hf Hf O O O Hf Hf O O Hf O Hf O Hf O O O Hf O Hf O O O O O Hf O O O O O O O O O O O O O O O O Hf O O Hf Hf O O O Hf O O Hf Hf O O O Hf O O Hf Hf O Hf Hf Hf O O O O O O O O O O O O Ta O Ta O Gd Ta O Ta O Ta Ta O Gd O", "tags": "11001001010010001110111011101010100111100110100101100101011000010011101021212121212121112222221211111221222211121111211111121122221122221221212211111111111111111111111111", "positions_angstrom": [[1.41, 7.355, 11.816], [4.554, 8.521, 10.089], [0.344, 5.976, 6.377], [9.718, 9.804, 5.565], [4.15, 3.251, 10.778], [4.152, 6.838, 8.064], [7.251, 0.693, 5.45], [6.805, 2.794, 10.225], [0.529, 8.757, 7.684], [7.213, 8.731, 13.312], [0.458, 9.596, 9.056], [3.5, 6.407, 6.637], [2.475, 6.152, 12.116], [6.832, 5.11, 6.927], [0.654, 3.058, 8.108], [5.507, 4.121, 6.795], [7.183, 9.954, 9.926], [8.214, 8.919, 10.673], [8.036, 5.79, 9.193], [6.113, 8.684, 8.069], [1.687, 2.38, 10.394], [5.477, 3.712, 9.932], [7.451, 5.759, 10.657], [4.323, 5.068, 6.18], [0.983, 9.826, 12.836], [1.688, 8.949, 11.672], [0.526, 7.355, 19.628], [5.189, 3.599, 8.303], [0.441, 2.129, 9.407], [5.562, 2.706, 5.923], [9.349, 6.514, 16.551], [8.28, 10.356, 7.653], [8.288, 2.034, 12.356], [6.818, 10.139, 8.336], [4.544, 0.043, 5.533], [2.593, 3.392, 11.281], [4.439, 1.588, 15.238], [5.825, 8.463, 12.512], [9.645, 9.071, 9.927], [5.759, 1.071, 6.086], [3.595, 9.379, 7.684], [3.983, 6.695, 11.89], [8.288, 4.58, 11.42], [9.48, 6.137, 7.306], [5.654, 2.625, 14.79], [8.721, 3.647, 7.657], [3.735, 7.748, 5.675], [1.654, 9.333, 10.119], [0.486, 8.895, 6.05], [9.52, 2.462, 10.123], [7.694, 7.362, 10.972], [1.92, 6.02, 6.854], [4.563, 8.34, 8.488], [7.987, 1.479, 15.595], [1.916, 9.595, 5.605], [5.91, 5.225, 10.472], [0.292, 7.362, 5.48], [4.507, 8.195, 11.662], [6.611, 2.114, 16.032], [8.717, 0.44, 6.181], [3.476, 9.358, 6.055], [0.119, 4.393, 5.898], [10.071, 3.192, 6.892], [8.228, 2.941, 11.064], [9.642, 1.796, 6.18], [0.574, 0.648, 8.68], [2.378, 5.662, 13.665], [3.265, 9.144, 12.209], [-0.04, 2.522, 14.409], [8.234, 5.179, 7.794], [8.297, 9.437, 12.232], [5.866, 0.78, 7.683], [5.983, 5.811, 23.069], [9.471, 5.353, 20.937], [4.234, 6.924, 22.778], [4.211, 4.379, 20.437], [5.981, 4.438, 24.542], [2.374, 1.666, 19.418], [0.735, 3.147, 24.17], [6.018, 0.457, 20.938], [2.484, 4.438, 24.54], [5.842, 3.198, 20.42], [7.734, 8.398, 24.165], [0.798, 9.275, 20.521], [0.736, 9.653, 22.583], [2.345, 0.315, 20.965], [7.623, 4.384, 20.472], [0.333, 2.515, 20.022], [2.482, 5.811, 23.067], [2.483, 9.688, 24.541], [9.484, 0.564, 23.065], [9.484, 4.441, 24.542], [2.484, 1.997, 24.596], [5.984, 7.247, 24.594], [2.682, 6.978, 19.144], [0.735, 4.402, 22.586], [9.291, 6.698, 18.664], [2.042, 4.982, 18.657], [1.561, 10.252, 15.873], [1.248, 10.24, 18.758], [3.761, 5.345, 16.37], [7.732, 4.402, 22.587], [7.734, 3.147, 24.169], [4.489, 5.851, 19.057], [9.484, 1.999, 24.594], [2.483, 7.247, 24.592], [4.234, 1.676, 22.779], [9.484, 7.25, 24.593], [8.14, 2.634, 19.599], [8.062, 7.793, 19.878], [4.286, 8.265, 18.861], [7.732, 9.652, 22.581], [5.463, 0.855, 16.389], [9.528, 10.309, 20.842], [4.167, 0.672, 19.138], [2.599, 8.354, 20.675], [7.733, 6.927, 22.778], [9.519, 9.163, 15.467], [6.014, 5.662, 20.987], [5.973, 1.737, 19.044], [3.62, 8.053, 14.9], [3.975, 3.098, 18.565], [9.739, 2.681, 18.424], [5.983, 0.562, 23.069], [7.052, 9.829, 14.438], [2.595, 3.157, 20.714], [9.483, 9.69, 24.535], [0.735, 8.397, 24.166], [4.233, 9.649, 22.584], [0.735, 1.679, 22.778], [7.645, 9.679, 20.451], [0.846, 4.477, 20.394], [4.235, 4.4, 22.584], [5.984, 1.997, 24.595], [5.984, 9.688, 24.54], [4.234, 8.395, 24.168], [2.51, 5.698, 20.952], [7.733, 1.678, 22.778], [2.483, 0.562, 23.07], [2.48, 9.602, 14.313], [0.733, 6.927, 22.777], [4.227, 9.592, 20.432], [9.483, 5.813, 23.07], [4.235, 3.146, 24.167], [9.493, 8.699, 17.979], [7.996, 7.429, 13.914], [3.304, 2.512, 15.893], [-0.506, 4.63, 18.614], [9.678, 0.911, 17.341], [6.674, 2.852, 17.45], [3.807, 0.528, 14.23], [1.42, 2.527, 17.772], [6.618, 7.808, 17.601], [2.049, 7.373, 17.222], [2.159, 3.157, 12.832], [1.412, 4.63, 15.847], [6.053, 7.113, 19.228], [5.911, 8.445, 20.67], [9.663, 7.155, 14.886], [10.119, 5.442, 13.928], [9.075, 0.778, 13.86], [0.18, 9.908, 17.143], [7.161, 0.102, 18.683], [0.899, 4.043, 14.12], [2.166, 4.965, 11.06], [2.791, 3.839, 17.21], [2.612, 6.638, 15.582], [1.022, 7.64, 14.773], [7.437, 9.61, 16.668], [7.466, 5.606, 18.881]]}, "run_times": ["melt and quench of 2 cells with the learned potential PET-MAD, 64 runs (170 atoms): 2,797 to 6,468 s each on 4 vCPUs (AMD EPYC, Intel Xeon).", "r²SCAN relaxation in VASP, 127 runs (170 atoms): 1,144 to 11,300 s each on 16 vCPUs (AMD EPYC, Intel Xeon).", "HSE06 single point in VASP, 4 runs (170 atoms): 1,618 to 2,633 s each on 16 vCPUs (AMD EPYC)."]}